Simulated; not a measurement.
{"formula": "Ca2EuRuO6", "space_group": "Pc", "property": "magnetic ground state among collinear orders", "method": {"name": "r²SCAN", "program": "dft", "known_error": "On compounds whose moments are Eu's in our tests, it told rightly whether a magnet has a net moment or is an antiferromagnet in 40 of 65, gave a net moment to 25 of the 51 antiferromagnets, and gave moments to all 6 that have no magnetic order. Its competing phases and elements may have used any of our builds. Put on one zero, their energies agreed within 0.13 meV per atom in nine of ten, but about one magnetic run in fifty ended in another state."}, "notes": ["The moments are spins alone, and a site's is that within a sphere whose radius is about 0.4 of its atom's shortest bond. That holds only a third to three quarters of a 4d or 5d ion's spin.", "A label such as O1 counts that element's sites, in the structure's order.", "r²SCAN puts Eu's filled 4f levels too high, which narrows the gap of a compound of divalent Eu or closes it, and its volume can be 5% too small. It also binds trivalent Eu too weakly, by about 0.6 eV for each Eu atom beyond its usual error, in our test against measurement.", "Beside the open 4f shell of trivalent Ce, Eu or Yb, the gap in r²SCAN usually opens at the 4f levels, and was 4 to 8 times too narrow in our tests on five oxides."], "caution": "Some of these results are doubtful; see the notes after them.", "values": {"magnetic_order": "antiferromagnetic", "kind_of_order_is_decided_in_this_method": true, "net_moment_μB_per_formula_unit": 0.0, "site_moments_μB": {"Eu": [6.03, -6.03], "Ru": [1.54, -1.54], "O1": [0.11, -0.11], "O2": [0.08, -0.08], "O3": [0.07, -0.07], "O4": [0.07, -0.07], "O5": [0.08, -0.08], "O6": [0.13, -0.13]}, "list_of_orders": [{"order": "the ground state's order (spins opposed in none of the Ru–Ru pairs at 5.52 Å, all at 5.64 Å, half at 5.66 Å and none at 5.69 Å)", "energy_meV_per_magnetic_atom": -2.6}, {"order": "spins opposed in all of the Ru–Ru pairs at 5.52 Å, none at 5.64 Å, half at 5.66 Å and all at 5.69 Å", "energy_meV_per_magnetic_atom": -0.3}, {"order": "parallel spins", "energy_meV_per_magnetic_atom": 0}, {"order": "spins opposed in all of the Ru–Ru pairs at 5.52 Å, all at 5.64 Å, none at 5.66 Å and all at 5.69 Å", "energy_meV_per_magnetic_atom": 0.6}, {"order": "Eu opposed to Ru", "energy_meV_per_magnetic_atom": 30}]}, "structure": {"cell": {"a": 5.521, "b": 5.844, "c": 9.726, "beta": 124.91}, "sites": [["Ca", "2a", 0, 0.19, 0], ["Ca", "2a", 0.2637, 0.2452, 0.7455], ["Eu", "2a", 0.5224, 0.3136, 0.4853], ["Ru", "2a", 0.766, 0.248, 0.2461], ["O", "2a", 0.0037, 0.4278, 0.1977], ["O", "2a", 0.1142, 0.193, 0.4748], ["O", "2a", 0.4217, 0.3063, 0.0198], ["O", "2a", 0.5316, 0.0732, 0.3012], ["O", "2a", 0.6634, 0.4765, 0.8195], ["O", "2a", 0.8589, 0.0322, 0.6746]], "relaxed_in": "r²SCAN", "starting_structure": "a guess, made by putting other elements into another crystal's structure, and relaxing or resizing it with learned potentials"}, "ground_state": {"method": "r²SCAN", "program": "dft", "energy_above_hull_meV_per_atom": 2}, "notes_on_the_results": {"notes": ["By their coarse meshes of k-points, the list's energies can be several meV off.", "Its Eu has a moment of about 6 μB, which marks it as trivalent, or nearly so. The real trivalent ion has no moment in its ground state, since its orbital moment, which is left out here, cancels its spin. r²SCAN also puts its one empty majority-spin 4f level at or just above the Fermi level, which closes any real gap or makes it far too narrow.", "Ru spins are parallel out to 5.52 Å, and opposed in all of the Ru–Ru pairs at 5.64 Å and in half at 5.66 Å. Eu spins are parallel out to 5.52 Å, and opposed in all of the Eu–Eu pairs at 5.84 Å and in all at 6.07 Å. The spins form (010) layers 2.6 to 3.3 Å apart, two up and two down.", "This is the lowest state found from 20 collinear starts. The list's distances and energies, per Eu or Ru atom, are from rougher runs with fewer k-points, on the structure relaxed from parallel spins. With the full k-points, and relaxed only where that promised a gain, this state lies 2.6 meV per Eu or Ru atom below parallel spins. Relaxing this order promised next to no gain, so its structure is the one to which the parallel start relaxed. The list leaves out further states, from +2.4 up.", "The ground state leaves out spin–orbit coupling, which is strong on Ru, and can change or remove the moments, and with them the order and any gap."]}}